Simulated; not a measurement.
{"formula": "Cu2MgSiSe2S2", "space_group": "Fmm2", "property": "point defect", "of": {"defect": "interstitial H"}, "method": {"name": "r²SCAN supercell at one k-point, searched from several starting structures in PBEsol, corrected for its size, and set against HSE06's band edges", "program": "VASP 6.6.1, with our DFT code for the band edges and the permittivity, and pydefect 0.10.1 for the correction", "known_error": "Hydrogen's levels were 0.07 eV from measured ones on average in eight semiconductors; formation energies were 0.5 eV off for Schottky and Frenkel pairs, nearly all in halides, and a like calculation of neutral oxygen vacancies was 0.8 eV off."}, "notes": ["Charges from +1 to −1 were calculated, in a supercell of 48 atoms whose images lie 10.2 Å apart. There, at one mean-value k-point, away from Γ, VASP relaxed twelve defect structures with PBEsol, and then, with r²SCAN, the best at each charge that the defect held. A relaxation stops, often at its first step in the second functional, once it is predicted to gain under 4 meV more in the first or 8 meV in the second, and that gain is counted. One that runs out of steps may have up to 50 meV left. The size correction (after Kumagai and Oba) uses a static permittivity of 8.5 to 8.9 by axis.", "H₂ is taken as no richer than at 1000 K and 1 bar, and all else is at 0 K. Steam and hydrogen's other gaseous compounds are counted only as solids at 0 K, so in a crystal that hydrogen reduces easily the true formation energy is higher.", "Only its likeliest places were calculated, so a lower one may have been missed. Only the nearest neighbours are listed, so longer bonds may be left out. HSE06 often makes so wide a gap too narrow, by a few tenths of an eV or, in the widest, by over 2 eV, so levels may lie further from one edge or both than is given, and one just inside the true gap may be missed. The edges' error also passes into the formation energies of charged states, and of those with a shallow or localised carrier.", "The remaining notes are on the crystal's structure and ground state.", "r²SCAN puts Cu's and Ag's filled d levels too high, so such a compound's gap is typically 0.6 to 1.1 eV too narrow, and can close."], "values": {"host_band_gap_eV": 2.41, "stable_charges": [1, -1], "transition_levels": [{"charges": "+1/-1", "above_valence_band_eV": 1.01, "below_conduction_band_eV": 1.4}], "formation_energy_with_fermi_level_at_valence_band_top_eV": {"+1": 0.93, "-1": 2.95}, "formation_energy_with_fermi_level_in_mid_gap_eV": 1.75, "growth_for_these_energies": {"favours_the_defect": "most", "chemical_potentials_from_elements_at_0_K_eV": {"H": -0.71}, "in_equilibrium_with": ["H₂ gas at 1000 K and 1 bar"]}}, "structure": {"cell": {"a": 7.811, "b": 7.832, "c": 10.548}, "sites": [["Cu", "8b", 0.25, 0.25, 0], ["Mg", "4a", 0, 0, 0.2234], ["Si", "4a", 0, 0, 0.7328], ["Se", "8c", 0, 0.2318, 0.864], ["S", "8d", 0.2214, 0, 0.6101]], "relaxed_in": "r²SCAN", "starting_structure": "a calculated one from the Open Quantum Materials Database"}, "ground_state": {"method": "r²SCAN", "program": "our DFT code", "energy_above_hull_meV_per_atom": 25, "magnetic_order": "none"}, "notes_on_the_results": {"notes": ["Aligned by the mean electrostatic potential, HSE06's valence-band top lies 0.67 eV below r²SCAN's, and its conduction-band bottom 0.07 eV above r²SCAN's, whose gap is 1.67 eV with the supercell's settings. Unless it is said below, a deep level stays put while those edges move, so its depth changes by that edge's shift.", "The level (+1/−1) takes more than one electron at once (negative U), and there the charge 0 lies 0.18 eV higher with its hole self-trapped (and its self-interaction taken out).", "At a charge of +1, it has 1 S at 1.40 Å, and one Cu atom has moved 0.7 Å away from it. At a charge of −1, it has 1 Si at 1.53 Å and 1 Mg at 2.04 Å.", "The following capture's numbers are only for information, and aren't settled, since one of its two states is never stable. At a charge of 0 the defect can capture an electron from the conduction-band bottom, which frees 1.58 eV. The atoms then move, by 10.0 amu^½ Å in mass-weighted distance, and give 0.54 eV to phonons, so the emission peaks at 1.04 eV. Of that relaxation, 0.05 eV is the correction for the cell's size, mostly for the ions' polarisation beyond it. The motion and its forces are only those within the cell. By the forces that set off that motion, the phonons' mean energy is 47 meV, and so the Huang–Rhys factor is 12. That makes the band 0.37 eV wide at half its height in the cold, and 0.44 eV at 300 K. The two states' parabolas cross 0.50 eV up, which is the classical barrier to capture without light. Any error in HSE06's gap passes into these energies. This capture is at the level (0/−1), 0.83 eV above the valence-band top and 1.58 eV below the conduction-band bottom. That isn't among the levels above, since the state at a charge of 0 misses being stable by 0.18 eV where it comes nearest. In that state the hole traps itself. It is shared by two Cu, which close from 4.05 to 3.00 Å and hold 31% of its orbital each. A bond breaks between one H and one Si, which part from 1.53 to 2.83 Å.", "With the Fermi level at the valence-band top, the formation energy is 2.12 eV at a charge of 0. By these runs that charge is never stable."]}, "run_times": {"this_property": ["Our DFT code, r²SCAN single point (8 atoms, 4×4×4 k-mesh): 8 s on 4 vCPUs (AMD EPYC).", "Our DFT code, HSE06 single point with band energies (8 atoms, 4×4×4 k-mesh, bands at 3 k-points): 46 s on 16 vCPUs (AMD EPYC).", "Our DFT code, r²SCAN single point with band energies (8 atoms, 128 k-points, bands at 4 k-points): 9 s on 4 vCPUs (AMD EPYC).", "Our DFT code, r²SCAN DFPT Γ-point phonons, permittivity and Born charges with their ground state (8 atoms, 96 k-points, further k-points of its own for the field's response): 42 s on 16 vCPUs (AMD EPYC).", "pydefect, finite-size charge corrections, 15 runs: 2 to 4 s each on 4 vCPUs (AMD EPYC), summing to 44 s.", "Its runs, timed or not, include those on the perfect crystal, and any on an element, but not those behind its hull of competing phases."]}}